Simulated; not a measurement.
{"material": "amorphous Al₄₆B₃₈Zr₁₆ oxide", "family": "silicate glasses and oxynitrides", "design": {"base": "Al", "second": "B", "second_percent": 38, "third": "Zr", "third_percent": 16, "fourth": null, "fourth_percent": 0, "nitrogen": 0}, "nominal_atomic_percent": {"Al": 17.83, "B": 14.73, "O": 61.24, "Zr": 6.2}, "method": "One cell of this glass, which learned potentials quenched from the melt and DFT then relaxed. One cell's values scatter about the glass's. Springs kept the hot anions from pairing. So fast a quench leaves more disorder than a real glass has, and the composition may really crystallise or unmix. VASP then calculated the cells in r²SCAN+rVV10 at one k-point, without spin. A cell counts as relaxed if no force is over 0.15 eV/Å. A learned potential proposes how the ions follow a strain or a field, and directions in which it slides are pinned. That can leave one cell's modulus a fifth too high. The moduli are Voigt's averages, an upper bound. Neighbours are counted within 1.32 times the cation's usual distance to its three nearest anions, and their means are over the cations. The mean bond length averages each kind of bond's median. The formation energy is from the elements' crystals and molecules, whose runs had their own cutoff and k-meshes, with no correction. The electrons' responses are plain r²SCAN's. The spectrum is of independent electrons on a finer mesh, with the empty bands raised by HSE06's shift. Tauc's line is fitted where α is 30,000 to 200,000 per cm, and no gap is given where it ends well below the cells' lowest transitions. The index is at 633 nm, from ε∞ in a finite field, with that spectrum's dispersion.", "check_against_measurements": {"summary": "Against measurements on dense films and bulk glasses of oxides and oxynitrides, this method's mean error, and its root-mean-square error in a change, were: density 1% low and 5% (45 cases); Young's modulus 18% low and 21% (29 cases); index 1% high and 3% (34 cases); dielectric constant κ 3% low and 37% (76 cases); Tauc gap 13% low and 23% (31 cases, and 1 with no value). Over amorphous materials of all sorts, they were 1% high and 2% for 50 bond lengths, and 1% high and 13% for 53 coordination numbers. No formation energy or thermal conductivity was compared.", "properties": {"density": {"bar": "met", "least_change_taken_as_resolved": "12%"}, "Young's modulus": {"bar": "missed, with an error in a change of 21% (23% among films), against a bar of 11% and 64% for predicting no change", "least_change_taken_as_resolved": "26%"}, "refractive index": {"bar": "missed, with an error in a change of 4.1% among films, against a bar of 3.5% and 19% for predicting no change", "least_change_taken_as_resolved": "7%"}, "dielectric constant κ": {"bar": "missed, with an error in a change of 37% (45% among films), against a bar of 15% and 90% for predicting no change", "least_change_taken_as_resolved": "57%"}, "Tauc gap": {"bar": "missed, with an error in a change of 23%, against a bar of 9% and 39% for predicting no change", "least_change_taken_as_resolved": "26%"}, "mean bond length": {"bar": "missed, with an error in a change of 2.7% among films, against a bar of 2% and 22% for predicting no change", "least_change_taken_as_resolved": "4%"}, "mean coordination number": {"bar": "missed, with an error in a change of 13% (15% among films), against a bar of 10% and 69% for predicting no change", "least_change_taken_as_resolved": "17%"}}}, "atoms_in_the_cell": {"Al": 17, "B": 15, "O": 60, "Zr": 6}, "density_g_per_cm3": 3.333, "youngs_modulus_gpa": 127.942, "mean_coordination": 4.395, "mean_bond_length_angstrom": 1.766, "formation_energy_ev_per_atom": -3.031, "static_dielectric_constant": 8.511, "refractive_index": 1.732, "tauc_gap_ev": 5.87, "bulk_modulus_gpa": 106.485, "shear_modulus_gpa": 49.218, "electronic_dielectric_constant": 2.945, "hse06_gap_between_levels_at_gamma_ev": 5.524, "failures": [], "structure_from_the_learned_potential": {"cubic_cell_side_angstrom": 10.199, "positions_angstrom": {"Al": [[3.088, 1.365, 8.357], [8.585, 9.707, 2.876], [6.18, 8.296, 3.446], [0.464, 3.817, 6.553], [6.665, 0.781, 4.631], [6.896, 6.675, 9.834], [3.224, 4.644, 3.671], [10.094, 0.253, 10.175], [2.057, 6.039, 7.368], [8.614, 4.823, 1.976], [7.897, 2.157, 7.27], [9.461, 3.461, 9.4], [8.968, 9.751, 5.557], [4.151, 1.897, 5.247], [5.962, 1.066, 9.587], [7.805, 9.39, 8.268], [1.72, 7.336, 9.871]], "B": [[0.571, 10.195, 7.67], [2.254, 10.019, 0.683], [3.253, 3.563, 6.674], [3.691, 7.674, 5.694], [5.357, 10.18, 7.216], [7.399, 9.342, 0.847], [2.721, 7.383, 2.585], [5.689, 4.244, 6.946], [5.152, 2.941, 3.072], [4.442, 7.505, 1.088], [8.547, 2.325, 2.857], [6.531, 3.656, 9.76], [0.637, 3.015, 3.8], [9.709, 5.739, 0.149], [8.151, 6.207, 4.291]], "O": [[0.336, 6.741, 0.505], [4.833, 8.076, 2.259], [1.718, 0.347, 8.256], [8.547, 8.556, 6.856], [9.988, 2.431, 2.837], [1.032, 7.449, 8.12], [8.035, 1.076, 5.89], [2.397, 8.672, 2.989], [4.945, 7.853, 5.121], [6.04, 4.935, 9.742], [7.56, 8.537, 9.84], [0.41, 10.129, 6.307], [1.972, 0.892, 1.539], [2.874, 4.426, 1.115], [5.635, 2.34, 4.278], [8.806, 10.11, 1.096], [9.709, 5.235, 8.972], [0.361, 2.931, 5.089], [9.469, 3.003, 7.608], [5.208, 7.113, 0.088], [6.903, 6.726, 4.006], [3.548, 9.819, 0.382], [7.441, 6.659, 8.132], [3.107, 0.978, 4.114], [3.308, 6.529, 6.272], [1.757, 3.57, 3.216], [3.487, 3.72, 5.246], [3.01, 7.276, 1.134], [4.389, 4.034, 7.519], [2.844, 8.765, 5.773], [9.657, 10.001, 8.514], [2.777, 6.01, 9.039], [5.503, 2.739, 9.795], [8.998, 5.626, 3.442], [4.8, 4.234, 3.042], [8.419, 6.332, 5.645], [10.021, 4.347, 0.886], [4.737, 2.082, 2.084], [2.08, 4.103, 7.262], [5.313, 0.642, 6.027], [7.352, 0.924, 8.492], [5.872, 5.42, 6.351], [7.976, 1.167, 3.292], [4.701, 0.535, 8.35], [6.116, 9.055, 7.421], [0.492, 5.578, 6.407], [7.795, 3.259, 9.746], [7.418, 8.595, 2.095], [9.954, 9.556, 3.983], [7.811, 3.349, 2.436], [2.751, 6.31, 3.375], [2.832, 2.62, 9.57], [6.272, 0.058, 0.76], [8.25, 5.932, 0.64], [0.135, 2.027, 10.072], [3.201, 2.076, 6.758], [7.533, 9.202, 4.57], [5.58, 10.013, 3.562], [6.597, 3.263, 7.049], [1.239, 9.221, 0.239]], "Zr": [[1.582, 2.93, 1.137], [9.422, 6.704, 7.466], [6.59, 7.217, 6.206], [3.928, 4.442, 9.676], [4.2, 0.201, 2.274], [1.754, 9.777, 4.57]]}}, "structure_relaxed_by_dft": {"cubic_cell_side_angstrom": 10.197, "positions_angstrom": {"Al": [[3.093, 1.354, 8.364], [8.568, 9.689, 2.877], [6.155, 8.286, 3.456], [0.474, 3.812, 6.567], [6.66, 0.781, 4.639], [6.891, 6.67, 9.833], [3.217, 4.643, 3.682], [10.085, 0.258, 10.181], [2.059, 6.051, 7.366], [8.608, 4.811, 1.967], [7.899, 2.158, 7.278], [9.465, 3.458, 9.403], [8.966, 9.752, 5.556], [4.144, 1.893, 5.246], [5.953, 1.06, 9.587], [7.811, 9.381, 8.274], [1.72, 7.353, 9.863]], "B": [[0.573, 10.184, 7.672], [2.252, 10.018, 0.69], [3.263, 3.566, 6.681], [3.694, 7.685, 5.675], [5.359, 10.174, 7.213], [7.393, 9.335, 0.852], [2.692, 7.374, 2.582], [5.704, 4.257, 6.938], [5.172, 2.954, 3.081], [4.433, 7.509, 1.087], [8.53, 2.32, 2.854], [6.531, 3.653, 9.761], [0.639, 3.014, 3.802], [9.716, 5.741, 0.15], [8.16, 6.192, 4.286]], "O": [[0.344, 6.745, 0.503], [4.815, 8.079, 2.264], [1.725, 0.339, 8.249], [8.55, 8.559, 6.855], [9.974, 2.435, 2.844], [1.027, 7.466, 8.114], [8.032, 1.079, 5.895], [2.364, 8.661, 2.99], [4.954, 7.849, 5.095], [6.037, 4.935, 9.756], [7.56, 8.528, 9.84], [0.409, 10.119, 6.305], [1.978, 0.89, 1.557], [2.86, 4.441, 1.096], [5.641, 2.347, 4.293], [8.791, 10.109, 1.099], [9.721, 5.229, 8.967], [0.381, 2.935, 5.097], [9.477, 2.986, 7.615], [5.212, 7.126, 0.091], [6.916, 6.727, 3.999], [3.547, 9.826, 0.369], [7.443, 6.659, 8.133], [3.111, 0.986, 4.096], [3.3, 6.544, 6.261], [1.769, 3.554, 3.211], [3.486, 3.723, 5.248], [2.999, 7.28, 1.131], [4.404, 4.036, 7.519], [2.858, 8.789, 5.753], [9.651, 9.999, 8.52], [2.78, 6.033, 9.031], [5.5, 2.733, 9.788], [9.003, 5.595, 3.442], [4.798, 4.245, 3.048], [8.43, 6.329, 5.644], [10.017, 4.345, 0.886], [4.772, 2.088, 2.085], [2.09, 4.11, 7.28], [5.31, 0.636, 6.023], [7.34, 0.917, 8.484], [5.866, 5.439, 6.345], [7.965, 1.157, 3.295], [4.704, 0.527, 8.349], [6.121, 9.048, 7.417], [0.5, 5.575, 6.413], [7.796, 3.254, 9.727], [7.402, 8.584, 2.101], [9.94, 9.546, 3.98], [7.791, 3.34, 2.414], [2.733, 6.299, 3.37], [2.834, 2.605, 9.577], [6.259, 0.053, 0.762], [8.246, 5.932, 0.64], [0.139, 2.023, 10.074], [3.214, 2.076, 6.769], [7.521, 9.197, 4.582], [5.574, 10.014, 3.569], [6.626, 3.287, 7.046], [1.23, 9.225, 0.246]], "Zr": [[1.59, 2.926, 1.138], [9.425, 6.703, 7.464], [6.603, 7.229, 6.199], [3.926, 4.449, 9.665], [4.213, 0.213, 2.266], [1.745, 9.79, 4.553]]}}, "run_times": ["melt and quench on the learned potential PET-MAD-S 1.6 (with VASP's single points, to correct its pressure), 6 runs (98 atoms): 3,062 to 4,499 s each on 4 vCPUs (AMD EPYC, Intel Xeon).", "r²SCAN+rVV10 relaxation in VASP, 6 runs (98 atoms): 146 to 539 s each on 16 vCPUs (AMD EPYC, Intel Xeon).", "r²SCAN response to a field in VASP, 4 runs (98 atoms): 684 to 886 s each on 16 vCPUs (AMD EPYC, Intel Xeon).", "r²SCAN+rVV10 force constants in VASP, 4 runs (98 atoms): 355 to 585 s each on 16 vCPUs (AMD EPYC).", "r²SCAN+rVV10 elastic constants in VASP, 6 runs (98 atoms): 386 to 680 s each on 16 vCPUs (AMD EPYC, Intel Xeon).", "HSE06 levels in VASP, 4 runs (98 atoms): 90 to 110 s each on 16 vCPUs (Intel Xeon).", "r²SCAN optical spectrum in VASP, 4 runs (98 atoms): 225 to 741 s each on 16 vCPUs (AMD EPYC, Intel Xeon).", "r²SCAN response to a field in VASP (again, by damped steps, as the Born charges had missed their sum rule) (98 atoms): 955 s on 16 vCPUs (AMD EPYC)."]}